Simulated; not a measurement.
{"formula": "Ba2ScHO3", "space_group": "I4mm", "property": "band gap", "method": {"name": "HSE06, without phonons or spin–orbit coupling, but for the values that name the coupling", "program": "dft", "known_error": "In our tests on crystals other than halides to which it gave 4 to 6 eV, HSE06 missed 14 measured band gaps by 0.4 eV on average, nearly always too narrow, and 28 edges of absorption by as much, either way."}, "notes": ["HSE06's band edges were sought on its k-mesh, at points where the ground state's bands lie at or near their edges, and where its own levels pointed to a narrower gap. So a place that symmetry doesn't fix is usually taken from those bands, and is only rough.", "Coordinates of k are in the reciprocal axes of the conventional cell."], "caution": "The crystal's structure or ground state is in some doubt; see the notes after the results.", "values": {"band_gap_eV": 5.01, "gap_type": "indirect", "valence_top_at": "near k = (0.23, 0, 0.02)", "conduction_bottom_at": "zone-boundary point k = (0, 0, 1)", "least_direct_gap_eV": 5.12, "least_direct_gap_at": "zone-boundary point k = (0, 0, 1)", "band_gap_with_spin_orbit_eV": 4.99}, "structure": {"cell": {"a": 4.154, "c": 13.579}, "sites": [["Ba", "2a", 0, 0, 0], ["Ba", "2a", 0, 0, 0.2732], ["Sc", "2a", 0, 0, 0.6243], ["O", "2a", 0, 0, 0.4756], ["O", "4b", 0, 0.5, 0.1433], ["H", "2a", 0, 0, 0.7999]], "relaxed_in": "r²SCAN", "starting_structure": "a calculated one, made by putting other elements into a structure from the Materials Project or the Crystallography Open Database and relaxing it with the learned potential PET-OMat"}, "ground_state": {"method": "r²SCAN", "program": "dft", "energy_above_hull_meV_per_atom": 12, "band_gap_eV": 4.13, "magnetic_order": "none"}, "notes_on_the_results": {"notes": ["The gap with spin–orbit coupling is HSE06's, less the 0.02 eV that the coupling takes from the gap in r²SCAN on this structure.", "The remaining notes are on the crystal's structure and ground state.", "The crystal lies 12 meV per atom above another structure of this formula, one built by analogy with a form of Ba₂ScO₃F, in space group P4/nmm."]}, "run_times": {"this_property": ["HSE06 single point with band energies (7 atoms, 75 k-points, bands at 8 k-points): 9 s on 16 vCPUs (AMD EPYC).", "r²SCAN+SOC single point with band energies (7 atoms, 72 k-points, with a search for the band edges over many further k-points): 11 s on 16 vCPUs (AMD EPYC).", "Together these used 5.3 vCPU-minutes.", "Of these, the runs added for a study of the band edges with spin–orbit coupling (methods run: r²SCAN+SOC) used 2.9 vCPU-minutes.", "A calculation may also rest on runs that weren't added for it."]}}